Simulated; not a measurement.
{"material": "amorphous SiO₂/largely crystalline HfO₂ with an oxide layer of Sc, at 3.6×10¹⁴ cations/cm²", "family": "thinner and thicker dipole layers between amorphous silica and largely crystalline hafnia", "design": {"dopant": "Sc", "codopant": null, "share": 50, "cations": 4}, "added_cations_1e14_per_cm2": {"Sc": 3.63}, "method": "Learned potentials made this structure. NEP89 quenched the two films, and PET-MAD relaxed them, and then, with every mass set to 25 u, melted the middle of the stack at 5000 K, held it at 3200 K for 4.5 ps, cooled it to 1400 K in 9 ps and then to 100 K, and relaxed it. r²SCAN at 500 eV (PAW, Γ point, dipole correction) then relaxed it for up to 12 steps, towards 0.12 eV/Å. Atoms tagged 0 stayed where the potentials put them, and those tagged 2 moved as one body. The undoped stacks' and crystalline oxides' values were calculated beforehand in the DFT code, with the same PAW files. A threshold shift is the vacuum step of a blank, which is the same stack with a layer of HfO₂, less this stack's. The blank's layer has as many cations as this one. What HSE06 adds to the blank is taken from a blank with eight. No cell was tested for whether bonds still join the silica to the hafnia.", "check_against_measurements": "At this dose the method failed its check. With La, Al and Y, mean shifts from the blank were 0.165 V off, where predicting no shift gives 0.166, though the three came out in the measured order. From the stack with no layer, which wasn't the check's zero, they were 0.05 V off. The measured values were interpolated or scaled from other doses, and the other elements and quantities are unchecked at this one. Measured with Sc alone, in other stacks: −0.05 V for a whole film of its oxide, with fixed charge taken out (Adachi et al., ECS Transactions 11(4), 157, 2007).", "limits": "There is no silicon channel, gate metal or fixed charge, and the layer was put at the interface by hand. The potentials have no explicit long-range electrostatics. PET-MAD's energies favour large dipoles more than r²SCAN's do, so it probably exaggerates differences between layers. The slab's free faces can set its gap. The melt's height is fixed by an assumed volume for each oxide, which the added thickness mostly repeats.", "note": "This is one small glass. Its step scatters from glass to glass by 0.6 to 1.2 V, depending on the layer, so only the mean of many is a prediction. A state's shares are as the DFT code divides it among the atoms, and another division would give other shares.", "zero_of_the_shifts": "The blank only adds HfO₂ to HfO₂, which should shift nothing, yet its vacuum step lies 0.21 ± 0.05 V from that of the stack with no layer, for an unknown cause. So the zero of these shifts is unsure by about that much, and those from the blank were mostly more negative than the measured ones. This layer's mean shift is negative from the blank and positive from the stack with no layer, so the calculation doesn't show which way it moves a threshold.", "threshold_shift_of_all_cells_V": {"mean": -0.007, "standard_error": 0.067, "cells": 128, "mean_from_the_stack_with_no_layer": 0.206}, "r2SCAN": {"vacuum_step_hafnia_less_silica_eV": -1.899, "slab_gap_eV": 4.064, "highest_filled_state_shares": {"O": 0.96, "Si": 0.01, "Hf": 0.02, "Sc": 0.0}, "lowest_empty_state_shares": {"O": 0.41, "Si": 0.0, "Hf": 0.56, "Sc": 0.03}, "threshold_shift_V": 0.497, "largest_force_left_eV_per_angstrom": 0.494, "dopants": {"Sc": {"effective_coordination_number": 4.38, "oxygen_bond_angstrom": 2.05, "share_of_its_oxygens_on_Si": 0.39, "share_of_its_oxygens_on_Hf": 0.89}}, "Si_O_Si_bridges": 40, "oxygens_on_one_Si": 16, "O_O_bonds": 0}, "structure_from_the_learned_potentials": {"cell_angstrom": [10.5, 10.5, 28.0], "elements": "O O O Si O Si Si Si Si O O O Si O O Si O O Si O Si O O Si O Si O Si O Si O O O O O Si O O Si O Si O O O O O O Si O O O O O O O Si O Si Si Si Si O Si O O O O O Si O O O O Hf O Hf Hf O O O O O O O O O Hf Hf O O O Hf O Hf O O O O Hf O Hf O O O Hf O Hf Hf O O O O Hf Hf Hf O Hf Hf O Hf O O O Hf Hf Hf O O O Hf O Hf O O O O O O O O Hf O O O O Sc O Sc O Sc O O O Sc", "tags": "1010011110010111110000110000100011111101010100100001000111101011010101002212212212222111212111222221221121112122122111121111221212211121211112221111111111", "positions_angstrom": [[3.049, 5.23, 10.34], [8.64, 5.703, 7.758], [2.331, 9.866, 9.339], [5.654, 4.928, 6.948], [6.681, 10.021, 9.058], [6.068, 1.012, 9.341], [0.062, 5.749, 14.231], [4.191, 5.591, 11.461], [1.709, 4.848, 9.505], [6.353, 4.644, 8.395], [8.553, 8.902, 7.64], [0.981, 2.068, 12.466], [1.719, 0.686, 8.739], [5.347, 3.319, 14.436], [6.58, 5.611, 13.733], [9.407, 9.227, 12.057], [4.841, 0.675, 10.357], [0.54, 9.281, 12.433], [2.967, 1.622, 6.17], [2.766, 3.223, 5.859], [8.082, 9.222, 9.137], [2.188, 3.916, 8.228], [7.337, 7.805, 9.646], [0.447, 2.532, 11.0], [8.873, 7.211, 5.611], [7.969, 4.474, 8.605], [9.904, 9.843, 5.599], [2.728, 4.519, 6.813], [9.36, 2.301, 11.165], [0.227, 0.651, 6.14], [0.451, 7.987, 6.981], [4.494, 1.259, 5.677], [4.876, 4.247, 12.054], [9.093, 9.55, 10.43], [8.211, 4.377, 10.179], [3.062, 8.449, 9.453], [1.2, 1.592, 9.944], [5.86, 8.912, 11.589], [8.563, 2.838, 6.217], [3.799, 10.201, 12.59], [8.208, 5.837, 6.187], [7.031, 2.027, 10.132], [2.876, 1.287, 7.764], [7.29, 3.379, 12.486], [8.455, 3.114, 7.831], [5.592, 3.574, 6.083], [9.136, 4.893, 14.193], [9.53, 8.482, 6.427], [0.432, 0.506, 7.756], [6.58, 5.996, 6.14], [1.726, 0.815, 5.478], [2.448, 7.875, 10.808], [4.114, 5.325, 7.074], [0.811, 6.047, 8.767], [7.326, 1.817, 5.802], [5.863, 7.868, 10.324], [2.727, 8.793, 14.364], [3.58, 10.154, 14.226], [5.182, 10.391, 11.749], [1.43, 6.865, 7.515], [7.919, 3.017, 11.047], [1.761, 5.754, 6.364], [6.025, 4.167, 13.214], [0.745, 4.046, 10.53], [8.563, 4.352, 5.532], [5.424, 6.39, 10.764], [5.712, 1.647, 7.916], [4.666, 8.464, 9.4], [5.797, 2.002, 6.345], [6.23, 0.713, 12.621], [2.737, 7.598, 8.145], [9.898, 2.016, 5.836], [8.168, 3.04, 20.709], [9.642, 10.039, 22.093], [1.286, 9.974, 16.642], [9.643, 3.039, 22.093], [1.804, 8.289, 20.99], [7.482, 8.264, 18.87], [0.437, 4.787, 22.461], [2.917, 6.539, 20.706], [0.04, 6.115, 17.499], [5.638, 6.541, 20.512], [8.496, 1.29, 22.522], [3.245, 4.789, 22.52], [8.166, 6.542, 20.709], [10.482, 1.611, 15.219], [6.862, 1.584, 16.957], [2.113, 7.691, 12.708], [0.437, 8.29, 22.464], [4.982, 2.073, 17.267], [5.637, 10.04, 20.512], [3.694, 6.621, 18.518], [2.155, 4.626, 18.894], [8.881, 6.627, 18.403], [0.391, 3.038, 20.505], [5.685, 1.289, 22.469], [2.919, 3.04, 20.705], [8.497, 8.292, 22.522], [4.391, 3.038, 22.096], [2.667, 3.006, 16.691], [7.054, 1.291, 20.997], [3.244, 1.29, 22.519], [2.603, 6.477, 16.838], [9.082, 0.005, 13.1], [7.056, 4.79, 20.996], [4.626, 4.825, 18.384], [6.603, 8.314, 16.916], [1.164, 1.335, 17.104], [0.388, 10.038, 20.506], [7.671, 1.619, 15.118], [0.389, 6.54, 20.507], [8.498, 4.792, 22.521], [8.86, 10.007, 18.698], [7.052, 8.291, 20.999], [1.806, 4.788, 20.99], [2.213, 1.54, 18.826], [0.634, 0.607, 13.648], [3.684, 3.12, 18.586], [10.001, 1.067, 18.246], [4.388, 10.039, 22.096], [2.183, 8.044, 18.897], [8.0, 3.196, 17.03], [0.777, 6.261, 12.886], [8.013, 6.897, 14.273], [1.805, 1.29, 20.989], [9.642, 6.54, 22.093], [9.928, 8.476, 18.211], [5.686, 4.789, 22.466], [7.772, 6.721, 16.691], [4.389, 6.538, 22.096], [5.64, 3.039, 20.511], [1.445, 4.818, 16.945], [9.993, 7.111, 14.947], [6.952, 8.544, 14.897], [3.244, 8.289, 22.518], [4.881, 7.891, 17.622], [0.436, 1.29, 22.461], [0.012, 3.324, 17.253], [3.612, 6.424, 12.708], [8.335, 4.806, 19.037], [9.128, 2.996, 18.714], [2.916, 10.04, 20.706], [8.165, 10.04, 20.709], [5.684, 8.289, 22.471], [4.89, 0.166, 15.069], [7.222, 10.498, 14.064], [7.595, 1.445, 18.913], [4.1, 2.208, 15.36], [8.596, 7.948, 12.632], [9.186, 3.147, 15.361], [7.536, 10.145, 17.094], [2.547, 0.928, 14.541], [1.018, 4.709, 15.009], [1.191, 8.074, 17.21]]}, "structure_after_r2SCAN": {"cell_angstrom": [10.5, 10.5, 28.0], "elements": "O O O Si O Si Si Si Si O O O Si O O Si O O Si O Si O O Si O Si O Si O Si O O O O O Si O O Si O Si O O O O O O Si O O O O O O O Si O Si Si Si Si O Si O O O O O Si O O O O Hf O Hf Hf O O O O O O O O O Hf Hf O O O Hf O Hf O O O O Hf O Hf O O O Hf O Hf Hf O O O O Hf Hf Hf O Hf Hf O Hf O O O Hf Hf Hf O O O Hf O Hf O O O O O O O O Hf O O O O Sc O Sc O Sc O O O Sc", "tags": "1010011110010111110000110000100011111101010100100001000111101011010101002212212212222111212111222221221121112122122111121111221212211121211112221111111111", "positions_angstrom": [[3.05, 5.284, 10.3], [8.64, 5.703, 7.758], [2.356, 9.868, 9.324], [5.654, 4.928, 6.948], [6.681, 10.021, 9.058], [6.077, 1.014, 9.327], [-0.039, 5.97, 13.757], [4.14, 5.611, 11.46], [1.708, 4.846, 9.504], [6.353, 4.644, 8.395], [8.553, 8.902, 7.64], [1.195, 1.961, 12.43], [1.719, 0.686, 8.739], [5.346, 3.15, 14.368], [6.438, 5.514, 13.701], [9.458, 9.239, 11.934], [4.783, 0.709, 10.261], [0.563, 9.293, 12.329], [2.967, 1.622, 6.17], [2.766, 3.223, 5.859], [8.082, 9.222, 9.137], [2.188, 3.916, 8.228], [7.362, 7.816, 9.701], [0.545, 2.503, 11.073], [8.873, 7.211, 5.611], [7.969, 4.474, 8.605], [9.904, 9.843, 5.599], [2.728, 4.519, 6.813], [9.427, 2.37, 11.321], [0.227, 0.651, 6.14], [0.451, 7.987, 6.981], [4.494, 1.259, 5.677], [4.796, 4.204, 12.007], [9.158, 9.589, 10.332], [8.221, 4.362, 10.183], [3.172, 8.495, 9.37], [1.147, 1.594, 9.902], [5.7, 8.942, 11.512], [8.563, 2.838, 6.217], [3.741, 10.322, 12.578], [8.208, 5.837, 6.187], [7.093, 1.99, 10.13], [2.876, 1.287, 7.764], [7.297, 3.358, 12.498], [8.455, 3.114, 7.831], [5.592, 3.574, 6.083], [9.02, 5.177, 13.662], [9.53, 8.482, 6.427], [0.432, 0.506, 7.756], [6.58, 5.996, 6.14], [1.726, 0.815, 5.478], [2.786, 7.977, 10.828], [4.114, 5.325, 7.074], [0.811, 6.047, 8.767], [7.326, 1.817, 5.802], [5.847, 7.87, 10.28], [2.629, 8.959, 14.342], [3.542, 10.292, 14.213], [5.078, 10.444, 11.665], [1.43, 6.865, 7.515], [7.972, 2.994, 11.034], [1.761, 5.754, 6.364], [5.936, 4.085, 13.146], [0.807, 4.027, 10.571], [8.563, 4.352, 5.532], [5.401, 6.415, 10.816], [5.712, 1.647, 7.916], [4.77, 8.424, 9.199], [5.797, 2.002, 6.345], [6.189, 0.757, 12.454], [2.737, 7.598, 8.145], [9.898, 2.016, 5.836], [7.459, 3.349, 20.114], [8.933, 10.348, 21.498], [0.454, 10.338, 15.734], [8.934, 3.348, 21.498], [1.095, 8.598, 20.395], [6.84, 8.562, 18.309], [-0.271, 5.096, 21.866], [2.208, 6.848, 20.111], [-0.58, 6.349, 17.136], [4.93, 6.85, 19.917], [7.788, 1.599, 21.927], [2.536, 5.098, 21.925], [7.457, 6.851, 20.114], [10.267, 2.105, 14.646], [6.172, 1.761, 16.097], [2.184, 7.808, 12.637], [-0.272, 8.598, 21.869], [4.333, 2.394, 16.747], [4.928, 10.348, 19.917], [3.029, 6.943, 17.946], [1.587, 4.974, 18.355], [8.292, 6.93, 17.983], [-0.318, 3.347, 19.91], [4.977, 1.597, 21.874], [2.211, 3.348, 20.11], [7.788, 8.6, 21.927], [3.682, 3.347, 21.501], [2.032, 3.358, 16.287], [6.346, 1.599, 20.402], [2.535, 1.599, 21.924], [1.945, 6.787, 16.298], [9.113, 0.038, 12.928], [6.347, 5.099, 20.4], [4.022, 5.144, 17.801], [6.01, 8.585, 16.32], [0.478, 1.716, 16.646], [-0.321, 10.347, 19.911], [7.57, 1.547, 14.633], [-0.32, 6.848, 19.912], [7.789, 5.1, 21.926], [8.192, 10.312, 18.107], [6.344, 8.599, 20.404], [1.098, 5.096, 20.395], [1.612, 1.793, 18.284], [0.538, 0.539, 13.69], [3.15, 3.444, 18.108], [9.345, 1.373, 17.72], [3.679, 10.347, 21.501], [1.514, 8.39, 18.288], [7.348, 3.425, 16.249], [0.677, 6.561, 12.458], [7.812, 6.917, 14.11], [1.096, 1.598, 20.394], [8.933, 6.848, 21.498], [9.299, 8.792, 17.614], [4.977, 5.097, 21.871], [7.342, 7.023, 16.193], [3.68, 6.846, 21.501], [4.932, 3.347, 19.916], [0.797, 5.106, 16.468], [9.934, 7.256, 14.688], [6.52, 8.51, 14.359], [2.535, 8.598, 21.923], [4.304, 8.116, 17.05], [-0.272, 1.599, 21.866], [-0.611, 3.603, 16.767], [3.525, 6.349, 12.758], [7.53, 5.106, 18.422], [8.284, 3.294, 17.995], [2.207, 10.348, 20.111], [7.457, 10.349, 20.114], [4.976, 8.598, 21.876], [4.9, 0.127, 15.066], [7.229, 10.343, 13.736], [6.842, 1.713, 18.222], [3.432, 2.78, 14.986], [8.502, 8.07, 12.513], [8.634, 3.246, 14.56], [7.037, 10.349, 16.444], [2.534, 1.063, 14.543], [0.931, 4.922, 14.483], [0.493, 8.308, 16.55]]}, "run_times": ["melt and quench of 2 cells with the learned potential PET-MAD, 64 runs (154 atoms): 1,883 to 4,346 s each on 4 vCPUs (AMD EPYC, Intel Xeon).", "r²SCAN relaxation, 128 runs (154 atoms): 101 to 874 s each on 16 vCPUs (AMD EPYC, Intel Xeon).", "HSE06 single point, 4 runs (154 atoms): 328 to 434 s each on 16 vCPUs (AMD EPYC)."]}